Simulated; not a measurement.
{"formula": "LiNiCo2F8", "space_group": "Cmmm", "property": "electric field gradients and quadrupole couplings", "method": {"name": "r²SCAN+U (U = 2.4 eV on Ni and 2.3 eV on Co)", "program": "our DFT code", "known_error": "In our tests on 74 crystals, none a known magnet or with a U, 83 quadrupole couplings lay typically 10% from the measured ones, but small ones can be far off, and in four salts with nearly degenerate d orbitals Fe's Mössbauer splittings were mostly 1.6 to 3 times too large."}, "notes": ["The gradients are for atoms at rest. Vzz is the tensor's principal value of largest size. A coupling is the size of eQVzz/h, for the isotope's tabulated quadrupole moment Q (Stone, IAEA, INDC(NDS)-0833, 2021). A site's number counts its element's sites in the structure's order.", "The gradient at Ni is less sure than the known error says. In our repeats of gradients over 0.3 × 10²¹ V/m² that passed our other checks, our DFT code's and VASP's sizes differed by over a quarter at 17 of 48 sites of Ni and 12 of 44 of Ir, against 4% of all others.", "The gradients are those of the magnetic state, whose order, uneven filling of the orbitals or slight distortion can give a site a gradient or an asymmetry that the structure's symmetry forbids. Where it makes a site's atoms differ, the largest is given. An NQR line leaves out the hyperfine field of that order, which would split it.", "The remaining notes are on the crystal's structure and ground state.", "r²SCAN+U can choose the wrong magnetic order, or give one to a crystal that really has none."], "caution": "Some of these results are doubtful; see the notes after them.", "values": {"sites": {"Li": {"Vzz_1e21_V_per_m2": -0.04}, "Ni": {"Vzz_1e21_V_per_m2": 0.47, "asymmetry": 0.2, "isotope": "61Ni", "quadrupole_coupling_size_MHz": 1.84, "highest_NQR_line_MHz": 0.927}, "Co": {"Vzz_1e21_V_per_m2": 11.5, "asymmetry": 0.48, "Vzz_axis": "along a (towards a neighbouring F)", "isotope": "59Co", "quadrupole_coupling_size_MHz": 117, "highest_NQR_line_MHz": 24.4}, "F1": {"Vzz_1e21_V_per_m2": -5.2, "asymmetry": 0.71}, "F2": {"Vzz_1e21_V_per_m2": -8.12, "asymmetry": 0.41}, "F3": {"Vzz_1e21_V_per_m2": 8.52, "asymmetry": 0.62}}}, "structure": {"cell": {"a": 6.443, "b": 6.557, "c": 6.2}, "sites": [["Li", "2a", 0, 0, 0], ["Ni", "2d", 0, 0, 0.5], ["Co", "4l", 0, 0.5, 0.2455], ["F", "4i", 0, 0.3077, 0], ["F", "4j", 0, 0.3057, 0.5], ["F", "8o", 0.2024, 0, 0.2562]], "relaxed_in": "r²SCAN+U (U = 2.4 eV on Ni and 2.3 eV on Co)", "starting_structure": "a calculated one from the Alexandria database"}, "ground_state": {"method": "r²SCAN+U", "program": "our DFT code", "energy_above_hull_meV_per_atom": 16, "magnetic_order": "ferrimagnetic"}, "notes_on_the_results": {"notes": ["By Löwdin's projections, Co's d orbitals hold 6.92 electrons, and dxy + dx²−y² − (dxz + dyz)/2 − dz² is +0.52, with z along the axis of Vzz. These counts move charge from anions to cations, so they compare only between sites with like neighbours, and to about 0.03 electron. A positive imbalance makes Vzz more positive, but uneven p orbitals, which aren't counted, often outweigh it.", "At Li, Ni, F1, F2 and F3, a coarser mesh of k-points may change the gradient by up to a quarter, or by 0.04 × 10²¹ V/m² where it is small.", "At Li the asymmetry comes out as 0.77, and 7Li's coupling and highest NQR line as 0.037 and 0.02 MHz. Only Vzz is given as a value, and it shows only that the gradient is near zero, since in a metal so small a one may be mostly the k-mesh's noise.", "The remaining notes are on the crystal's structure and ground state.", "The electrons with a U may settle in several states, and this is the lowest that a search found in this cell.", "The ground state's Fermi level lies about 0.2 eV above a gap of about 1.0 eV, with 1 electron between them for every 12 atoms, and about 0.2 eV below a gap of about 2.0 eV, with 1 hole between them for every 12 atoms.", "The crystal comes out as a metal with its U, which suits insulators: a U favours moments, and an order of charges or orbitals that would open a gap can be missed."]}, "run_times": {"this_property": ["Our DFT code, r²SCAN+U single point with electric field gradients, 2 runs (12 atoms, spin-polarised): 33 s (640 k-points) and 1.8 min (1,372 k-points) on 16 vCPUs (Intel Xeon).", "Our DFT code, r²SCAN+U single point (12 atoms, 640 k-points, spin-polarised): 41 s on 16 vCPUs (Intel Xeon).", "Together these used 49 vCPU-minutes."]}}